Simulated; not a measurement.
{"formula": "Ga2BiAs", "space_group": "R3m", "property": "relaxed structure and formation energy", "method": {"name": "r²SCAN+rVV10", "program": "our DFT code"}, "notes": ["A learned potential took the relaxation's first steps, and DFT finished it. No distortion of lower symmetry was looked for, except any that an order of spins or orbitals brings, so the crystal may be unstable against one.", "The values with spin–orbit coupling rest on a further run, with no atom moved. All the others leave it out. In our tests on six compounds, our DFT code and VASP differed by 0.01 eV per atom on average in the coupling's effect on the formation energy.", "The hull is built from a list of measured and predicted phases of these elements, in the same method. Most of those were relaxed by a learned potential and then loosely by DFT, which in a few left the potential's cell as it was.", "Without spin–orbit coupling, which lowers free atoms of Tl, Pb, Bi and Po, the cohesive energy is too high.", "The states at the Fermi level are averaged over about 0.1 eV.", "A label such as Ga1 counts that element's sites, in the structure's order.", "The relaxed crystal is itself among the listed phases, one from the Materials Project."], "structure": {"cell": {"a": 4.228, "c": 20.827}, "sites": [["Ga", "3a", 0, 0, 0], ["Ga", "3a", 0, 0, 0.4856], ["Bi", "3a", 0, 0, 0.6167], ["As", "3a", 0, 0, 0.1174]], "relaxed_in": "r²SCAN+rVV10", "before_relaxation": {"source": "a calculated one from the Materials Project", "space_group": "R3m", "cell": {"a": 4.34, "c": 21.178}, "sites": [["Ga", "3a", 0, 0, 0], ["Ga", "3a", 0, 0, 0.4843], ["Bi", "3a", 0, 0, 0.6167], ["As", "3a", 0, 0, 0.1177]]}}, "values": {"formation_energy_eV_per_atom": -0.142, "energy_above_hull_meV_per_atom": 79, "cohesive_energy_eV_per_atom": 3.06, "band_gap_eV": 0.0, "states_at_fermi_level_per_eV_per_atom": 0.07, "unenhanced_sommerfeld_coefficient_mJ_per_K2_per_mol_of_atoms": 0.15, "density_g_per_cm3": 6.54, "volume_Å3_per_atom": 26.87, "magnetic_order": "none", "formation_energy_with_spin_orbit_eV_per_atom": -0.128, "band_gap_with_spin_orbit_eV": 0.0, "states_at_fermi_level_with_spin_orbit_per_eV_per_atom": 0.05, "dimensions_of_bonding": 3, "is_polar": true, "nearest_neighbours_Å": {"Ga–As": 2.45, "Ga–Bi": 2.65}, "neighbours": {"Ga1": "1 As at 2.45 Å and 3 Bi at 2.65 Å [GaAsBi₃ tetrahedron, angles 106 to 113°]", "Ga2": "3 As at 2.55 Å and 1 Bi at 2.73 Å [GaAs₃Bi tetrahedron]", "Bi": "4 Ga (3 at 2.65 and 1 at 2.73 Å) [tetrahedron, angles 106 to 113°]", "As": "4 Ga (1 at 2.45 and 3 at 2.55 Å) [AsGa₄ tetrahedron]"}, "lowest_mixture_of_other_formulas": [{"formula": "GaAs", "space_group": "F-43m", "share_of_atoms": 0.5, "formation_energy_eV_per_atom": -0.441, "structure_is_from": "the Materials Project"}, {"formula": "Bi", "share_of_atoms": 0.25}, {"formula": "Ga", "share_of_atoms": 0.25}], "energy_above_that_mixture_meV_per_atom": 79}, "notes_on_the_results": {"notes": ["Through its 1 As, Ga1 shares corners with 3 Ga (Ga–As–Ga 107°). Through its 3 As, Ga2 shares corners with 9 Ga (Ga–As–Ga 107 to 112°). That count leaves out Bi.", "The formation energy is relative to α-Ga, rhombohedral Bi and grey As.", "Another structure of this formula, one from the Materials Project in space group P-4m2, lies 11 meV per atom below the crystal. That structure has a formation energy of −0.152 eV per atom and 26.8 Å³ per atom, and is listed with 4 atoms in its primitive cell. On its own mesh of k-points, that structure's gap is zero in r²SCAN+rVV10.", "No moments survive from a start with parallel spins.", "It has no gap, as the valence and conduction bands overlap, by at least 0.30 eV.", "With spin–orbit coupling it has no gap, as the valence and conduction bands overlap by at least 0.09 eV. Without it there is none, as they overlap by at least 0.30 eV. The two overlaps come from different k-points, so a change in them needn't all be the coupling's."], "on_the_method": {"known_error": "On compounds with a large volume per atom in our tests, it missed measured formation enthalpies by 0.06 eV per atom and volumes by 1.7% on average. Its competing phases and elements may have used any of our builds. Put on one zero, their energies agreed within 0.13 meV per atom in nine of ten, but about one magnetic run in fifty ended in another state."}}, "run_times": {"relaxation_and_ground_state": ["The learned potential PET-MAD, first guess at the structure, which DFT may not use (4 atoms): 11 s on 4 vCPUs (Intel Xeon).", "Our DFT code, r²SCAN+rVV10 single point, 3 runs (4 atoms): from 9 s (338 k-points, light settings) to 13 s (338 k-points, spin-polarised, light settings) on 4 vCPUs (AMD EPYC), summing to 32 s.", "Our DFT code, r²SCAN+rVV10 relaxation (4 atoms, 392 k-points, 6 steps): 19 s on 4 vCPUs (AMD EPYC).", "Our DFT code, r²SCAN+rVV10 relaxation (4 atoms, 2,048 k-points, 4 steps): 17 s on 16 vCPUs (AMD EPYC).", "Our DFT code, r²SCAN+rVV10 single point with band energies, 3 runs (4 atoms, 500 k-points): from 9 s (bands at 7 k-points) to 21 s (bands at 213 k-points) on 4 vCPUs (AMD EPYC), summing to 41 s.", "Our DFT code, r²SCAN+rVV10 single point with band energies (4 atoms, 500 k-points, bands at 664 k-points): 12 s on 16 vCPUs (AMD EPYC).", "Our DFT code, r²SCAN+rVV10 single point with density of states (4 atoms, 1,372 k-points): 21 s on 4 vCPUs (AMD EPYC).", "Our DFT code, r²SCAN+rVV10+SOC single point with density of states (4 atoms, 1,372 k-points): 17 s on 16 vCPUs (AMD EPYC).", "Our DFT code, r²SCAN+rVV10+SOC single point with band energies (4 atoms, 1,372 k-points, bands at 9 k-points): 15 s on 16 vCPUs (AMD EPYC).", "Together these used 25 vCPU-minutes."]}}